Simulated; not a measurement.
{"material": "amorphous C₅₀Si₅₀ at 2.591 g/cm³", "family": "covalent amorphous films", "design": {"base": "C", "second": "Si", "second_percent": 50, "third": null, "third_percent": 0, "fourth": null, "fourth_percent": 0, "packing": 100}, "nominal_atomic_percent": {"C": 50.0, "Si": 50.0}, "method": "One cell of this glass, which learned potentials quenched from the melt and DFT then relaxed. One cell's values scatter about the glass's. Springs hindered gas molecules from forming while it was hot, and where there is Si they also hinder any O from bonding to C or H. The density is an input. So fast a quench leaves far more dangling bonds than a real film has, and the composition may really crystallise or unmix. VASP then calculated the cells in r²SCAN+rVV10 at one k-point, without spin. A cell counts as relaxed if no force is over 0.15 eV/Å. A learned potential proposes how the ions follow a strain or a field, and directions in which it slides are pinned. That can leave one cell's modulus a fifth too high. The moduli are Voigt's averages, an upper bound. Neighbours are counted within 0.4 Å of the sum of their covalent radii but not across four-membered rings, and their means are over the atoms other than hydrogen. The mean bond length averages each kind of bond's median, and leaves out bonds to hydrogen. The formation energy is from the elements' crystals and molecules, whose runs had their own cutoff and k-meshes, with no correction. The electrons' responses are plain r²SCAN's. The spectrum is of independent electrons on a finer mesh, with the empty bands raised by HSE06's shift. The index is at 633 nm, from ε∞ in a finite field, with that spectrum's dispersion. A defect's absorption can pull a cell's index below √ε∞.", "check_against_measurements": {"summary": "Against measurements on deposited films, at their measured densities, this method's mean error, and its root-mean-square error in a change, were: Young's modulus 15% high and 31% (9 cases, and 4 with no value); index 31% high and 76% (10 cases, and 7 with no value); dielectric constant κ 4% low and 23% (13 cases, and 1 with no value). Over amorphous materials of all sorts, they were 1% high and 2% for 50 bond lengths, and 1% high and 13% for 53 coordination numbers. The index did no better than predicting no change. No formation energy or thermal conductivity was compared.", "properties": {"Young's modulus": {"bar": "missed, with an error in a change of 31%, against a bar of 22% and 143% for predicting no change", "least_change_taken_as_resolved": "37%"}, "dielectric constant κ": {"bar": "missed, with an error in a change of 23%, against a bar of 15% and 40% for predicting no change", "least_change_taken_as_resolved": "27%"}, "mean bond length": {"bar": "missed, with an error in a change of 2.7% among films, against a bar of 2% and 22% for predicting no change", "least_change_taken_as_resolved": "4%"}, "mean coordination number": {"bar": "missed, with an error in a change of 13% (15% among films), against a bar of 10% and 69% for predicting no change", "least_change_taken_as_resolved": "17%"}}, "failed": {"refractive index": "an error in a change of 76%, against a bar of 3.5% and 18% for predicting no change"}}, "atoms_in_the_cell": {"C": 50, "Si": 50}, "density_g_per_cm3": 2.591, "youngs_modulus_gpa": 248.495, "mean_coordination": 3.88, "mean_bond_length_angstrom": 1.939, "formation_energy_ev_per_atom": 0.243, "pressure_gpa": -12.192, "bulk_modulus_gpa": 113.93, "shear_modulus_gpa": 109.326, "failures": [], "structure_from_the_learned_potential": {"cubic_cell_side_angstrom": 10.871, "positions_angstrom": {"C": [[9.14, 8.953, 8.338], [5.054, 1.879, 7.028], [0.326, 1.671, 8.151], [10.819, 2.57, 2.354], [9.272, 4.404, 4.326], [8.279, 8.281, 0.622], [3.633, 3.944, 9.263], [6.351, 4.683, 6.128], [7.698, 9.502, 4.282], [8.024, 6.866, 2.946], [9.417, 3.381, 10.136], [9.216, 6.406, 9.117], [0.544, 5.774, 6.19], [10.218, 10.599, 5.863], [9.732, 9.978, 2.21], [6.274, 10.368, 9.097], [1.477, 2.858, 0.114], [6.178, 7.239, 8.231], [6.991, 10.285, 5.458], [4.35, 3.577, 1.463], [2.55, 1.511, 2.972], [1.541, 8.913, 7.65], [4.672, 0.199, 1.172], [8.225, 1.22, 7.86], [8.557, 1.308, 4.369], [5.289, 1.992, 4.219], [6.994, 5.456, 0.208], [1.635, 9.482, 2.804], [1.309, 6.09, 9.223], [2.729, 7.402, 4.709], [0.37, 2.57, 5.143], [2.474, 4.459, 4.004], [4.303, 10.164, 4.21], [10.21, 5.339, 1.08], [6.951, 10.111, 2.946], [2.714, 5.843, 0.945], [5.095, 7.871, 1.973], [5.868, 2.129, 9.956], [4.86, 4.673, 9.571], [1.385, 0.151, 0.337], [10.591, 7.217, 3.565], [8.467, 6.814, 6.032], [9.505, 4.12, 7.239], [5.658, 7.465, 5.089], [0.439, 8.173, 10.841], [3.053, 0.686, 9.061], [3.503, 6.11, 6.936], [2.385, 0.47, 5.848], [4.216, 9.244, 7.081], [3.519, 8.654, 10.07]], "Si": [[3.198, 10.53, 10.734], [7.472, 7.589, 4.582], [5.761, 6.199, 9.794], [4.281, 1.922, 2.411], [1.55, 2.92, 3.761], [0.565, 9.681, 1.299], [1.342, 1.608, 1.527], [5.115, 8.864, 8.661], [6.976, 7.017, 1.408], [8.183, 4.905, 5.916], [2.924, 7.938, 6.571], [9.609, 2.629, 8.447], [6.427, 1.393, 8.307], [9.419, 10.462, 4.038], [8.099, 7.325, 7.872], [1.383, 7.972, 3.623], [8.484, 0.528, 6.124], [5.293, 9.312, 5.556], [9.309, 8.127, 2.355], [1.347, 1.419, 9.63], [3.548, 5.048, 2.618], [2.772, 10.414, 7.475], [2.267, 5.696, 5.366], [2.91, 3.998, 0.212], [4.462, 7.043, 3.649], [4.166, 2.157, 8.794], [5.765, 3.865, 0.087], [2.534, 10.666, 3.885], [9.522, 8.022, 10.062], [9.76, 2.62, 3.885], [5.598, 3.145, 5.721], [8.037, 10.357, 8.553], [10.582, 4.163, 5.741], [8.83, 5.087, 10.487], [10.611, 9.09, 6.943], [5.436, 6.251, 6.607], [0.659, 1.201, 6.355], [10.597, 3.48, 0.676], [7.989, 10.089, 1.342], [4.073, 7.274, 0.436], [4.217, 0.943, 5.453], [6.174, 0.443, 10.839], [5.157, 9.753, 2.514], [2.792, 5.346, 8.434], [6.806, 0.791, 4.091], [9.575, 5.692, 2.961], [10.294, 7.163, 5.563], [1.716, 8.089, 9.371], [10.612, 5.586, 8.055], [0.899, 6.281, 0.324]]}}, "structure_relaxed_by_dft": {"cubic_cell_side_angstrom": 10.871, "positions_angstrom": {"C": [[9.152, 8.971, 8.325], [5.032, 1.894, 7.027], [0.353, 1.722, 8.139], [10.812, 2.56, 2.351], [9.262, 4.404, 4.323], [8.278, 8.289, 0.632], [3.628, 3.981, 9.281], [6.356, 4.696, 6.122], [7.704, 9.497, 4.278], [8.01, 6.853, 2.946], [9.448, 3.395, 10.118], [9.213, 6.409, 9.112], [0.549, 5.773, 6.2], [10.228, 10.616, 5.861], [9.737, 9.981, 2.221], [6.259, 10.396, 9.087], [1.485, 2.853, 0.13], [6.206, 7.263, 8.21], [6.986, 10.277, 5.488], [4.361, 3.584, 1.481], [2.546, 1.488, 2.982], [1.54, 8.915, 7.646], [4.674, 0.2, 1.167], [8.234, 1.233, 7.868], [8.544, 1.315, 4.379], [5.301, 1.993, 4.223], [7.023, 5.466, 0.196], [1.685, 9.435, 2.756], [1.282, 6.078, 9.239], [2.741, 7.387, 4.707], [0.359, 2.564, 5.135], [2.478, 4.436, 4.029], [4.304, 10.152, 4.219], [10.206, 5.332, 1.084], [6.951, 10.103, 2.939], [2.685, 5.835, 0.978], [5.072, 7.851, 1.965], [5.86, 2.167, 9.956], [4.858, 4.715, 9.583], [1.38, 0.149, 0.326], [10.589, 7.22, 3.564], [8.483, 6.836, 6.02], [9.497, 4.136, 7.228], [5.663, 7.463, 5.097], [0.43, 8.176, 10.84], [3.057, 0.69, 9.063], [3.503, 6.117, 6.961], [2.374, 0.464, 5.84], [4.213, 9.243, 7.082], [3.521, 8.605, 10.074]], "Si": [[3.197, 10.536, 10.739], [7.471, 7.587, 4.583], [5.931, 6.093, 9.63], [4.281, 1.902, 2.412], [1.539, 2.905, 3.758], [0.565, 9.677, 1.291], [1.345, 1.6, 1.534], [5.11, 8.866, 8.659], [6.99, 7.022, 1.402], [8.186, 4.932, 5.897], [2.921, 7.933, 6.575], [9.619, 2.647, 8.427], [6.425, 1.402, 8.293], [9.424, 10.467, 4.051], [8.136, 7.346, 7.848], [1.409, 7.94, 3.597], [8.493, 0.531, 6.13], [5.299, 9.301, 5.559], [9.28, 8.13, 2.368], [1.351, 1.421, 9.632], [3.561, 5.03, 2.662], [2.769, 10.418, 7.469], [2.278, 5.681, 5.383], [2.901, 3.999, 0.238], [4.459, 7.032, 3.678], [4.163, 2.168, 8.812], [5.758, 3.869, 0.126], [2.535, 10.634, 3.89], [9.516, 8.03, 10.055], [9.755, 2.616, 3.892], [5.593, 3.154, 5.72], [8.024, 10.364, 8.52], [10.578, 4.164, 5.727], [8.87, 5.089, 10.486], [10.611, 9.103, 6.938], [5.434, 6.257, 6.597], [0.656, 1.204, 6.347], [10.603, 3.473, 0.687], [8.007, 10.124, 1.348], [3.921, 7.283, 0.545], [4.2, 0.95, 5.441], [6.157, 0.471, 10.822], [5.164, 9.751, 2.513], [2.751, 5.335, 8.423], [6.795, 0.763, 4.104], [9.569, 5.683, 2.96], [10.303, 7.164, 5.552], [1.696, 8.075, 9.36], [10.595, 5.568, 8.064], [0.859, 6.271, 0.316]]}}, "run_times": ["melt and quenches on learned NEPs in LAMMPS, and an anneal on PET-MAD-S 1.6, 6 runs (100 atoms): 2,509 to 3,998 s each on 4 vCPUs (AMD EPYC, Intel Xeon).", "r²SCAN+rVV10 relaxation in VASP, 5 runs (100 atoms): 303 to 1,080 s each on 16 vCPUs (AMD EPYC, Intel Xeon).", "r²SCAN response to a field in VASP, with no result: 94 s on 16 vCPUs (AMD EPYC).", "r²SCAN+rVV10 elastic constants in VASP, 5 runs (100 atoms): 445 to 1,063 s each on 16 vCPUs (AMD EPYC, Intel Xeon).", "HSE06 levels in VASP, 3 runs (100 atoms): 75 to 679 s each on 16 vCPUs (AMD EPYC).", "r²SCAN optical spectrum in VASP, 3 runs (100 atoms): 379 to 546 s each on 16 vCPUs (AMD EPYC).", "r²SCAN response to a field in VASP, 2 runs (100 atoms): 1,049 to 1,694 s each on 16 vCPUs (AMD EPYC).", "r²SCAN+rVV10 force constants in VASP, 2 runs (100 atoms): 619 to 676 s each on 16 vCPUs (AMD EPYC, Intel Xeon)."]}